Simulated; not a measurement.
{"material": "amorphous Hf₉₀Al₁₀ oxynitride with 50% N", "nominal_atomic_percent": {"Al": 3.91, "Hf": 35.16, "N": 30.47, "O": 30.47}, "how_its_cells_were_made": "The learned potential PET-MAD-S 1.6 cooled 6 melts of about 98 atoms (starting temperature 4300 to 4500 K) at 95 to 99 K/ps, with its pressure corrected to DFT's, to 45% of their starting temperature, and then to 300 K in a few ps. VASP, in r²SCAN+rVV10 without spin, then relaxed each glass's atoms and volume at 0 K. Springs kept the hot anions from pairing. So fast a quench leaves more disorder than a real glass has, and the composition may really crystallise or unmix.", "cell": "Number 6 of 6. One cell's values scatter about the glass's.", "atoms_in_the_cell": {"Al": 4, "Hf": 35, "N": 30, "O": 31}, "structure": {"method": "A learned potential's quench, last relaxed in r²SCAN+rVV10 by our DFT code.", "cubic_cell_side_angstrom": 10.787, "positions_angstrom": {"Al": [[2.73, 7.0, 9.71], [2.79, 1.35, 0.97], [4.19, 3.19, 10.05], [8.86, 9.97, 10.02]], "Hf": [[0.92, 4.37, 0.39], [6.96, 9.83, 6.98], [1.99, 0.14, 6.39], [8.68, 4.31, 7.71], [9.08, 7.15, 0.1], [3.56, 8.48, 1.44], [0.41, 9.79, 1.67], [1.11, 8.12, 5.33], [4.21, 10.56, 9.17], [1.72, 2.39, 8.84], [5.85, 2.87, 2.07], [3.62, 0.1, 3.59], [6.64, 10.17, 1.48], [6.93, 1.34, 9.25], [1.01, 9.76, 9.34], [4.0, 8.43, 6.79], [9.74, 0.56, 6.88], [5.79, 8.04, 3.95], [7.08, 4.7, 10.35], [8.67, 6.26, 5.08], [9.13, 4.02, 2.5], [10.71, 3.63, 5.56], [9.48, 1.96, 0.08], [4.34, 2.53, 6.62], [5.87, 4.8, 4.79], [9.89, 7.25, 7.75], [6.54, 6.68, 7.33], [7.62, 1.87, 4.57], [5.97, 7.83, 10.18], [4.09, 5.44, 1.46], [2.66, 5.09, 7.43], [0.43, 6.58, 2.62], [9.08, 9.49, 4.35], [0.31, 1.61, 3.34], [2.75, 4.66, 3.99]], "N": [[9.45, 2.64, 4.08], [10.04, 10.63, 3.06], [10.02, 5.34, 6.53], [7.85, 3.08, 9.22], [2.08, 5.31, 1.91], [5.69, 8.56, 8.18], [4.84, 9.57, 2.73], [3.67, 3.67, 8.39], [10.58, 2.76, 1.61], [2.77, 9.38, 5.19], [10.11, 8.49, 9.38], [10.74, 9.65, 6.11], [7.71, 8.82, 0.14], [2.51, 2.92, 0.02], [8.72, 6.0, 9.01], [10.47, 0.04, 10.75], [7.71, 0.73, 0.22], [5.02, 9.59, 0.07], [1.94, 0.41, 2.37], [10.1, 5.5, 1.14], [3.79, 4.39, 5.79], [4.61, 4.21, 3.1], [7.02, 6.35, 3.94], [4.15, 6.97, 0.1], [2.77, 9.56, 8.0], [8.35, 10.74, 8.35], [8.15, 0.11, 5.55], [8.18, 7.87, 6.54], [5.3, 4.05, 0.4], [7.29, 5.02, 6.38]], "O": [[4.38, 7.02, 2.75], [2.01, 8.44, 10.57], [7.83, 3.4, 1.07], [1.69, 5.55, 9.6], [4.29, 1.51, 1.99], [6.09, 2.68, 5.67], [1.75, 8.32, 2.5], [3.47, 1.29, 5.23], [0.57, 1.37, 5.49], [7.43, 9.09, 3.19], [7.23, 6.37, 0.63], [10.12, 7.69, 4.26], [3.09, 1.29, 7.74], [0.65, 0.69, 8.13], [10.73, 3.07, 9.66], [10.15, 8.06, 1.6], [1.4, 3.29, 4.1], [5.66, 0.54, 7.69], [9.34, 2.59, 6.74], [2.51, 0.34, 10.26], [10.06, 5.22, 3.87], [5.54, 9.36, 5.55], [4.98, 1.6, 9.91], [1.1, 7.18, 7.06], [1.26, 3.57, 7.2], [5.12, 6.82, 5.79], [6.0, 5.92, 9.07], [3.48, 6.84, 8.06], [6.77, 1.12, 2.92], [1.69, 6.29, 4.45], [7.15, 3.69, 3.52]]}}, "density": {"method": "The volume that VASP's r²SCAN+rVV10 gave after the learned potential's quench.", "known_error": "It was 4% from the measured density (root mean square) in 45 oxide glasses and dense films.", "g_per_cm3": 9.62}, "thermal_conductivity": {"method": "Calculated by the harmonic theory of Allen and Feldman, in r²SCAN+rVV10 without spin, by our plane-wave PAW DFT code. That relaxed the cell's atoms again at its volume, to 0.003 eV/Å, and found its force constants by perturbation theory, at 500 eV and Γ. They were interpolated to 4×4×4 wavevectors, with the long-ranged forces of the Born charges. A mode's diffusivity sums its couplings to the others by the heat flux, and we gave that sum's delta function a Gaussian's standard deviation of 1.2 meV, which is four spacings of the lower half of the modes. The modes have Bose–Einstein statistics, and the structure is frozen at every temperature. Anharmonicity, the long free paths of sound waves, any electrons' heat and a film's interfaces are left out.", "known_error": "It usually reads low, and it failed its check on films. For about 55 bulk oxide glasses at room temperature, it gave a median 0.8 of the measured value, and 0.65 to 1.1 for eight in ten. About a quarter of those were measured as diffusivities, which we multiplied by our own heat capacities. For 19 oxide and nitride films the median was 0.8 too, but that range was 0.5 to 1.6, and it predicted the changes between one laboratory's films no better than assuming none. In–Zn and In–Ga–Zn oxides read 0.45 to 0.75, and no oxide of Hf or Zr could be checked. Other temperatures are nearly unchecked, and the cold values can be much lower still, as Si₃N₄'s was at 100 K.", "at_300_k_w_per_m_k": 0.819, "along_x_y_and_z_at_300_k_w_per_m_k": [0.763, 0.88, 0.815], "by_temperature_w_per_m_k": {"100 K": 0.401, "150 K": 0.548, "200 K": 0.665, "250 K": 0.754, "300 K": 0.819, "400 K": 0.903, "500 K": 0.95, "600 K": 0.979}}, "dielectric_response": {"method": "Perturbation theory in r²SCAN+rVV10 by our DFT code, on a shifted 2×2×2 mesh, with the ions' part from the harmonic modes at Γ. One soft mode can dominate that part in a cell.", "known_error": "These weren't themselves checked against measurements. In 356 oxide cells both constants were a median 2% above those of a method in VASP, whose static constant erred by about 25% against measured oxides. That one was 1.6 to 1.8 times too high for five of nine films with much La or Zr, and only 0.4 to 0.6 of the four highest measured constants, those of Nb₂O₅, SrTa₂O₆, LaLuO₃ and a bismuth borate.", "electronic_dielectric_constant": 5.81, "static_dielectric_constant": 24.1, "mean_born_charges_e": {"Al": 2.9, "Hf": 4.86, "N": -3.28, "O": -2.68}}, "run_times": ["r²SCAN+rVV10 relaxation, perturbation theory with a field and Allen–Feldman sums in our DFT code (100 atoms): 895 s on 16 vCPUs (AMD EPYC)."]}